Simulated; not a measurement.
{"formula": "Au5Sn", "space_group": "P-1", "property": "Mössbauer parameters", "of": {"nucleus": "119Sn"}, "method": {"name": "r²SCAN", "program": "dft", "known_error": "In our tests its isomer shifts missed 27 measured ones by 0.12 mm/s on average, and its splittings were typically a quarter off, and too large for tin(II)."}, "notes": ["The parameters are for atoms at rest. Velocities are for the γ ray of 23.87 keV. The splitting has the sign of eQVzz, for the excited level's tabulated quadrupole moment Q of −132 mb (Stone, IAEA, INDC(NDS)-0833, 2021).", "The isomer shift is against CaSnO₃ or SnO₂, from the density at the nucleus by a straight line that is fitted to the measured shifts of 27 sites. How well it ranks similar crystals hasn't been tested.", "Spin–orbit coupling is left out, which can move the gradients at and beside Au and Sn. In our tests it moved some heavy elements' by next to nothing, and Bi's in Bi₂Se₃ by over half.", "Where the asymmetry is near 1, the signs and Vzz's axis say little.", "The remaining notes are on the crystal's structure and ground state.", "The crystal's structure is within 0.1 Å of space group C2/m."], "values": {"sites": {"Sn": {"isomer_shift_mm_per_s": 2.23, "quadrupole_splitting_mm_per_s": -0.29, "Vzz_1e21_V_per_m2": 3.1, "asymmetry": 0.91, "Vzz_axis": "at 68° to its shortest bond (to Au)"}}}, "structure": {"cell": {"a": 4.207, "b": 5.157, "c": 5.893, "alpha": 72.66, "beta": 90.22, "gamma": 66.34}, "sites": [["Au", "1a", 0, 0, 0], ["Au", "2i", 0.3327, 0.3331, 0.1642], ["Au", "2i", 0.3325, 0.3364, 0.6711], ["Sn", "1b", 0, 0, 0.5]], "relaxed_in": "r²SCAN", "starting_structure": "a calculated one from the Alexandria database"}, "ground_state": {"method": "r²SCAN", "program": "dft", "energy_above_hull_meV_per_atom": 57, "magnetic_order": "none"}, "notes_on_the_results": {"notes": ["By Löwdin's projections, Sn's valence shell holds 1.69 s and 2.92 p electrons, of which the p orbital along the axis of Vzz holds 0.96 electrons, and the two across it 0.98 each on average. These counts move charge from anions to cations, so they compare only between sites with like neighbours, and to about 0.03 electron. In our tests an imbalance of under 0.2 electron followed the gradient poorly. In a few test crystals an s electron was worth about +3.6 mm/s of shift, and a p electron −0.4.", "The remaining notes are on the crystal's structure and ground state.", "Another structure of this formula, a measured one (COD 1510571) in space group R32, lies 19 meV per atom below the crystal."]}, "run_times": {"this_property": ["r²SCAN single point with electric field gradients, 2 runs (6 atoms): 23 s (1,728 k-points) and 46 s (3,840 k-points) on 16 vCPUs (AMD EPYC).", "r²SCAN single point (6 atoms, 910 k-points): 18 s on 16 vCPUs (AMD EPYC).", "Together these used 23 vCPU-minutes."]}}